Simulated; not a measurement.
{"formula": "Hf3NbSn2C2", "space_group": "P3m1", "property": "relaxed structure and formation energy", "method": {"name": "r²SCAN", "program": "dft", "known_error": "On alloys and other crystals with few anions or none in our tests, it missed measured formation enthalpies by 0.05 eV per atom and volumes by 1.5% on average. Its competing phases and elements may have used any of our builds. Put on one zero, their energies agreed within 0.13 meV per atom in nine of ten, but about one magnetic run in fifty ended in another state."}, "notes": ["A learned potential took the relaxation's first steps, and DFT finished it. No distortion of lower symmetry was looked for, except any that an order of spins or orbitals brings, so the crystal may be unstable against one.", "The values with spin–orbit coupling rest on a further run, with no atom moved. All the others leave it out.", "The hull is built from a list of measured and predicted phases of these elements, in the same method. Most of those were relaxed by a learned potential and then loosely by DFT, which in a few left the potential's cell as it was.", "In our tests the cohesive energies of 22 transition metals missed by 0.4 eV per atom on average, and a compound carries its elements' errors in proportion.", "The states at the Fermi level are averaged over about 0.1 eV.", "A label such as Hf1 counts that element's sites, in the structure's order.", "Our list of phases has no other structure of this formula, so none was compared.", "r²SCAN puts grey tin, the reference for Sn, about 0.1 eV per atom too far below white tin, the metal (against the real difference in Mehl et al., arXiv:2010.07168). So a metal's formation energy can be about 0.1 eV too high for each Sn atom, as our fit to measured intermetallics also finds, with a wide scatter. That changes its energy above the hull only where elemental Sn is a competing phase."], "values": {"formation_energy_eV_per_atom": -0.738, "energy_above_hull_meV_per_atom": 16, "cohesive_energy_eV_per_atom": 6.65, "band_gap_eV": 0.0, "states_at_fermi_level_per_eV_per_atom": 0.45, "unenhanced_sommerfeld_coefficient_mJ_per_K2_per_mol_of_atoms": 1.06, "density_g_per_cm3": 10.93, "volume_Å3_per_atom": 16.9, "magnetic_order": "none", "formation_energy_with_spin_orbit_eV_per_atom": -0.74, "band_gap_with_spin_orbit_eV": 0.0, "states_at_fermi_level_with_spin_orbit_per_eV_per_atom": 0.45, "dimensions_of_bonding": 3, "is_polar": true, "nearest_neighbours_Å": {"Nb–C": 2.25, "Hf–C": 2.26, "Nb–Sn": 2.98, "Hf–Sn": 3.05}, "neighbours": {"Hf1": "3 C at 2.26 Å, 3 Sn at 3.06 Å, 3 Nb at 3.06 Å and 6 Hf at 3.30 Å", "Hf2 and Hf3": "3 C at 2.27 Å, 3 Sn at 3.05 to 3.06 Å and 9 Hf at 3.12 to 3.30 Å", "Nb": "3 C at 2.25 Å, 3 Sn at 2.98 Å, 3 Hf at 3.06 Å and 6 Nb at 3.30 Å", "Sn1": "3 Nb at 2.98 Å, 3 Hf at 3.06 Å and 6 Sn at 3.30 Å [anticuboctahedron]", "Sn2": "6 Hf (3 at 3.05 and 3 at 3.06 Å) and 6 Sn at 3.30 Å [anticuboctahedron]", "C1": "6 Hf at 2.27 Å [CHf₆ octahedron, angles 87 to 93°]", "C2": "3 Nb at 2.25 Å and 3 Hf at 2.26 Å [CNb₃Hf₃ octahedron, angles 86 to 95°]"}, "lowest_mixture_of_other_formulas": [{"formula": "Hf3SnC2", "space_group": "P6_3/mmc", "share_of_atoms": 0.716, "formation_energy_eV_per_atom": -0.948, "structure_is_by_analogy": true}, {"formula": "HfNb6Sn6", "space_group": "P6/mmm", "share_of_atoms": 0.222, "formation_energy_eV_per_atom": -0.242, "structure_is_by_analogy": true}, {"formula": "Nb2SnC", "space_group": "P6_3/mmc", "share_of_atoms": 0.045, "formation_energy_eV_per_atom": -0.486, "structure_is_from": "the Materials Project"}, {"formula": "Sn", "share_of_atoms": 0.017}], "energy_above_that_mixture_meV_per_atom": 16}, "structure": {"cell": {"a": 3.301, "c": 14.326}, "sites": [["Hf", "1a", 0, 0, 0], ["Hf", "1a", 0, 0, 0.3337], ["Hf", "1b", "1/3", "2/3", 0.5059], ["Nb", "1b", "1/3", "2/3", 0.8324], ["Sn", "1a", 0, 0, 0.6729], ["Sn", "1b", "1/3", "2/3", 0.1673], ["C", "1c", "2/3", "1/3", 0.4196], ["C", "1c", "2/3", "1/3", 0.9155]], "relaxed_in": "r²SCAN", "before_relaxation": {"source": "a calculated one from the Open Quantum Materials Database", "space_group": "P3m1", "cell": {"a": 3.308, "c": 14.421}, "sites": [["Hf", "1a", 0, 0, 0], ["Hf", "1a", 0, 0, 0.3338], ["Hf", "1b", "1/3", "2/3", 0.5054], ["Nb", "1b", "1/3", "2/3", 0.8331], ["Sn", "1a", 0, 0, 0.6735], ["Sn", "1b", "1/3", "2/3", 0.1672], ["C", "1c", "2/3", "1/3", 0.4193], ["C", "1c", "2/3", "1/3", 0.9162]]}}, "notes_on_the_results": {"notes": ["Through its 3 C, Hf1 shares edges with 3 Nb, and corners with 6 Hf (Hf–C–Hf 94°) and 3 Nb. Through their 3 C, Hf2 and Hf3 each share edges with 3 Hf, and corners with 9 Hf (Hf–C–Hf 93 to 180°). Through its 3 C, Nb shares edges with 3 Hf, and corners with 3 Hf and 6 Nb (Nb–C–Nb 95°). That count leaves out Sn.", "The formation energy is relative to hcp Hf, bcc Nb, grey Sn and graphite.", "No lower state came from starting with parallel or opposed spins."]}, "run_times": {"relaxation_and_ground_state": ["The learned potential PET-MAD, first guess at the structure, which DFT may not use (8 atoms): 9 s on 4 vCPUs (Intel Xeon).", "r²SCAN single point, 8 runs: from 9 s (8 atoms, 288 k-points, light settings) to 36 s (8 atoms, 900 k-points) on 4 vCPUs (AMD EPYC), summing to 3.1 min.", "r²SCAN single point, 2 runs (16 atoms, spin-polarised, light settings): 26 s (144 k-points) and 28 s (162 k-points) on 16 vCPUs (AMD EPYC).", "r²SCAN relaxation (8 atoms, 288 k-points, 5 steps): 20 s on 4 vCPUs (AMD EPYC).", "r²SCAN single point with band energies (8 atoms, 432 k-points, bands at 221 k-points): 13 s on 16 vCPUs (AMD EPYC).", "r²SCAN single point with density of states (8 atoms, 162 k-points, 1,296-point k-mesh for the density of states): 20 s on 4 vCPUs (AMD EPYC).", "r²SCAN+SOC single point with density of states (8 atoms, 162 k-points, 1,296-point k-mesh for the density of states): 25 s on 16 vCPUs (AMD EPYC).", "Together these used 40 vCPU-minutes."]}}